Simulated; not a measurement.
{"formula": "BaLaMg4Pt2", "space_group": "Amm2", "property": "Bader charges", "method": {"name": "r²SCAN, with Bader's analysis of the density", "program": "our DFT code", "known_error": "In our tests on over 100 crystals, our DFT code's and VASP's mean charges of an element differed by 0.01 e in the median, and by about 0.3 e at most, in perchlorates, where our DFT code's match a calculation with all the electrons."}, "notes": ["Sites are numbered by element in the order of the structure's list, and are given only where an element's atoms differ by 0.05 e or more.", "A Bader charge is not an oxidation state: in a salt it's usually smaller, and in an alloy it also counts how the atoms share the space.", "Our own script averages the atoms' charges, and gives any maximum of the density on a bond between two like atoms of a non-metal or metalloid to those atoms.", "Electrons between the atoms, as in an electride, count as an atom's unless the density has a maximum there.", "The values leave out spin–orbit coupling."], "values": {"mean_charges_e": {"Ba": 1.02, "La": 1.26, "Mg": 1.05, "Pt": -3.23}, "charges_of_unlike_sites_e": {"Pt1": -3.09, "Pt2": -3.37}, "mean_basin_volumes_Å3": {"Ba": 28.5, "La": 27.8, "Mg": 13.0, "Pt": 45.0}}, "structure": {"cell": {"a": 8.299, "b": 4.327, "c": 11.04}, "sites": [["Ba", "2a", 0, 0, 0], ["La", "2b", 0.5, 0, 0.1156], ["Mg", "4c", 0.1946, 0, 0.721], ["Mg", "4c", 0.3115, 0, 0.3928], ["Pt", "2a", 0, 0, 0.2788], ["Pt", "2b", 0.5, 0, 0.8285]], "relaxed_in": "r²SCAN", "starting_structure": "a calculated one from the Open Quantum Materials Database"}, "ground_state": {"method": "r²SCAN", "program": "our DFT code", "energy_above_hull_meV_per_atom": 28, "magnetic_order": "none"}, "run_times": {"this_property": ["Our DFT code, r²SCAN single point with Bader charges (8 atoms, 480 k-points): 44 s on 4 vCPUs (AMD EPYC)."]}}